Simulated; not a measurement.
{"fragment": "CHNC(CH3)NC", "formula": "C4H4N2", "face": "CoSi(100)", "about": "Part of a network of reactions for the thermal atomic layer deposition of CoSi on itself. The slab was cut from the crystal at rev-vdW-DF2's lattice (a = 4.419 Å), and is 7.5 Å thick, with its lowest 50% of atoms held and Co and Si outermost. In rev-vdW-DF2 it had the lowest surface energy, by only 1 to 3%, of 29 endings of 6 low-index faces that aren't polar, each in its smallest cell, at chemical potentials midway between those of the film's equilibria with its two neighbouring solids. In rev-vdW-DF2's tests of this slab with Cl, CO and an adatom, a finer k-mesh than the energies' moved an energy of adsorption by up to 0.008 eV (0.5%), a wider cell (where the site was the same) by 0.005 eV (0.3%), and more held layers by 0.01 eV (0.7%), where the percentages are of those energies' mean size. The clean slab has no moment in rev-vdW-DF2, but r²SCAN+rVV10 has a magnetic state that is 20 meV an atom lower, which isn't used.", "method": "Plane-wave PAW DFT. rev-vdW-DF2 made the structures and vibrations, from starts that learned potentials proposed, and r²SCAN+rVV10, optB88-vdW and RPBE are single points on those structures. optB88-vdW is close kin to rev-vdW-DF2, so their agreement shows little, and RPBE has no dispersion, so it binds large fragments too weakly. A star marks what is adsorbed. Each fragment is alone in its cell on a clean face, where a film that grows is crowded and rough. Energies are electronic, with no zero-point energy unless they say so. The slab is Co48Si48, with its lowest 48 atoms held, in a cell of 1.17 nm² by 25 Å, with a dipole correction. Its k-mesh is 2×2 shifted for structures and 3×3 for energies, which are extrapolated from a Gaussian smearing of 0.2 eV. Each energy had a search for lower electronic states. rev-vdW-DF2's also tested for a magnet, and the other methods have spin only where it found one. Free molecules and solids were relaxed in rev-vdW-DF2 too, in cells and meshes of their own, and each method has one cutoff for them and the slab. Atoms count as bonded within 1.22 times the sum of their covalent radii plus 0.1 Å, and hollows of different stacking aren't told apart. Wavenumbers are with the slab held still, so by the reduced mass the stretch of a bond to one of its atoms is too low, by up to about half where that atom is much the lighter.", "search": "The learned potential PET-MAD relaxed 112 starts, which were made by docking it at random sites. It then tried 96 changes to the lowest. Another learned potential relaxed 144 more starts. DFT relaxed 5 of the proposed structures.", "known_errors": ["Against 9 binding energies of H, O and small molecules on Ru, Rh and Ir, derived from measurements, the mean absolute error was 0.33 eV (29% of the mean size) in rev-vdW-DF2, 0.49 (43%) in r²SCAN+rVV10, 0.33 (29%) in optB88-vdW and 0.29 (25%) in RPBE. In rev-vdW-DF2, all of them were too strong. RPBE's error is mostly that of NH₃ and two alkanes, which it binds too weakly or not at all. In rev-vdW-DF2, 7 differences between them of over 0.2 eV (0.61 on average) were 25% off, and 100% had the right sign. So rev-vdW-DF2 missed our pass mark (0.2 eV and 25%, with differences under 50% off and 85% right in sign). Trends between faces are barely tested. No measured case had a halogen, a precursor or a large ligand, or was on Mo or a compound.", "A random 75 early fragments were searched again, about three times as hard and from another seed. In rev-vdW-DF2 that found a state over 0.1 eV lower (3% of a mean formation energy) in 6 of them, by at most 0.8 eV. The larger ones among them had had about 50 to 65 starts on PET-MAD, where later ones have 112."], "first_starts_that_became_something_else_on_PET-MAD": {"cyclo[C(CH3)NCCHN]*": 9, "cyclo[C(CH3)N(CH)CN]*": 1}, "formation_energy_eV": {"reaction": "4 CH4(g) + 2 NH3(g) → CHNC(CH3)NC* + 9 H2(g)", "rev-vdW-DF2": 5.59, "r²SCAN+rVV10": 6.29, "optB88-vdW": 5.52, "RPBE": 7.33, "range": "1.81 eV, 29% of their mean size (0.77 eV without RPBE)", "signs": "agree"}, "in_rev-vdW-DF2": {"bonded": "C to 1 Co; N to 1 Co; C to 1 Co and 1 Si", "bonds_to_the_slab_Å": {"C1–Co(s)": [1.75], "N8–Co(s)": [1.88], "C9–Si(s)": [1.9], "C9–Co(s)": [2.0]}, "own_bonds_Å": {"C1–N2": 1.23, "N2–C3": 1.38, "C3–C4": 1.49, "C3–N8": 1.3, "N8–C9": 1.39}, "bader_charge_e": -1.08, "bader_charges_e": {"C1": 0.55, "N2": -1.35, "C3": 1.09, "C4": 0.04, "N8": -1.22, "C9": -0.37}, "work_function_eV": {"clean": 4.79, "with_it": 4.17}, "d_band_centre_of_the_bonded_atoms_when_clean_eV": -1.05, "largest_move_of_a_slab_atom_Å": 0.23, "wavenumbers_cm-1": "60 109 114 147 242 290 328 400 422 442 508 554 580 623 758 826 976 1004 1126 1150 1239 1354 1416 1423 1565 1749 2950 2990 3005 3059", "poses_and_their_eV_above_it_on_the_structures_mesh": [["C to 1 Co; N to 1 Co; C to 1 Co and 1 Si", 0.0], ["C to 1 Co; N to 1 Co; C to 1 Co and 1 Si", 0.13], ["C to 1 Co (×2); N to 1 Si", 0.38]], "structure_Å": "C1 0.00 0.00 1.64; N2 -0.71 -0.41 2.56; C3 -1.98 -0.93 2.67; C4 -2.79 -0.45 3.83; H5 -2.26 -0.66 4.77; H6 -3.78 -0.92 3.85; H7 -2.91 0.64 3.77; N8 -2.44 -1.76 1.80; C9 -3.69 -2.28 1.50; H10 -4.07 -3.12 2.10; Co(s) 0.66 0.49 0.10; Co(s) -2.31 -2.54 0.09; Si(s) -4.66 -1.41 0.12"}, "run_times": ["a search for a fragment's poses with the learned potential PET-MAD (106 atoms): 781 s on 16 vCPUs (AMD EPYC).", "relaxations with a learned potential, and not DFT (106 atoms): 28 s on one shared H100.", "rev-vdW-DF2 relaxation of a slab, 6 runs (96 to 106 atoms): 26 to 830 s each on 16 vCPUs (AMD EPYC, Intel Xeon).", "rev-vdW-DF2 single point on a slab, with a search for lower electronic states, 3 runs (96 to 106 atoms): 18 to 485 s each on 16 vCPUs (AMD EPYC).", "r²SCAN+rVV10 single point on a slab, with a search for lower electronic states, 2 runs (96 to 106 atoms): 154 to 173 s each on 16 vCPUs (AMD EPYC).", "optB88-vdW single point on a slab, with a search for lower electronic states, 2 runs (96 to 106 atoms): 42 to 58 s each on 16 vCPUs (AMD EPYC).", "RPBE single point on a slab, with a search for lower electronic states, 2 runs (96 to 106 atoms): 36 to 51 s each on 16 vCPUs (AMD EPYC).", "rev-vdW-DF2 force constants of an adsorbate by finite differences in the DFT code, 2 runs (106 atoms): 435 to 487 s each on 16 vCPUs (AMD EPYC)."]}